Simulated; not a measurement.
{"formula": "Y2GeO5", "space_group": "Pnma", "property": "band gap", "method": {"name": "HSE06, without phonons or spin–orbit coupling, but for the values that name the coupling", "program": "dft"}, "notes": ["HSE06's band edges were sought on its k-mesh, at points where the ground state's bands lie at or near their edges, and where its own levels pointed to a narrower gap. So a place that symmetry doesn't fix is usually taken from those bands, and is only rough.", "Coordinates of k are in the reciprocal axes of the conventional cell."], "values": {"band_gap_eV": 5.41, "gap_type": "indirect", "valence_top_at": "near k = (0.33, 0.38, 0)", "conduction_bottom_at": "Γ", "least_direct_gap_eV": 5.79, "least_direct_gap_at": "Γ", "band_gap_with_spin_orbit_eV": 5.41}, "structure": {"cell": {"a": 10.272, "b": 3.696, "c": 11.009}, "sites": [["Y", "4c", 0.107, 0.25, 0.2189], ["Y", "4c", 0.1365, 0.25, 0.5552], ["Ge", "4c", 0.1781, 0.25, 0.877], ["O", "4c", 0.0123, 0.25, 0.8437], ["O", "4c", 0.224, 0.25, 0.0352], ["O", "4c", 0.2609, 0.25, 0.7305], ["O", "4c", 0.2689, 0.25, 0.3794], ["O", "4c", 0.4918, 0.25, 0.1049]], "relaxed_in": "r²SCAN", "starting_structure": "a calculated one from the Alexandria database"}, "ground_state": {"method": "r²SCAN", "program": "dft", "energy_above_hull_meV_per_atom": 0, "band_gap_eV": 4.29, "magnetic_order": "none"}, "notes_on_the_results": {"notes": ["Spin–orbit coupling doesn't change the gap in r²SCAN on this structure, and so is taken not to change HSE06's."], "on_the_method": {"known_error": "In our tests on crystals other than halides to which it gave 4 to 6 eV, HSE06 missed 14 measured band gaps by 0.4 eV on average, nearly always too narrow, and 28 edges of absorption by as much, either way."}}, "run_times": {"this_property": ["HSE06 single point with band energies (32 atoms, 12 k-points, bands at 6 k-points): 52 s on 16 vCPUs (AMD EPYC).", "r²SCAN+SOC single point with band energies (32 atoms, 24 k-points, with a search for the band edges over many further k-points): 35 s on 16 vCPUs (AMD EPYC).", "Together these used 23 vCPU-minutes.", "Of these, the runs added for a study of the band edges with spin–orbit coupling (methods run: r²SCAN+SOC) used 9.3 vCPU-minutes.", "A calculation may also rest on runs that weren't added for it."]}}